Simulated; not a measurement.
{"material": "Cu(001) on ZrO₂(001) (tetragonal zirconia structure)", "family": "metal films on oxides and halides", "design": {"metal": "Cu(001)", "substrate": "t-ZrO2(001)"}, "interface": "Cu(001) on ZrO₂(001) (tetragonal zirconia structure)", "metal_structure": "fcc", "model": "A clean film on a clean face, at 0 K. It is strained to a common cell with at least six of its atoms to a layer, and never to a smaller one or a multiple of that, even where the two lattices match, so it usually meets the face at many different sites. The work of adhesion is the work to part them, or twice the metal's surface energy if that is less. The contact angle follows from it by the Young–Dupré equation.", "method": "r²SCAN+rVV10 with PAW at 450 eV, in the DFT code. The learned potential PET-MAD searched for the face's reconstruction and the film's placing, and DFT relaxed the lowest that it found, with the ceramic's lower half held and the film's outer layers rigid. There is no dipole correction. Each material's crystal and surface energy, and an insulator's band edges, were calculated once beforehand, and aren't among this design's timed runs.", "check_against_measurements": {"summary": "The work of adhesion was compared with published wetting, mostly read at second hand (Harding 1970, Ogino 1973, Li 1992, Gladkikh 2015, and others). Nearly all is of liquid drops, whose works were divided by 0.78, the median ratio of the liquids' measured tensions to the calculated surface energies. On 46 pairs, changes were 0.73 J/m² off, against 0.84 for predicting none, but changes of substrate alone were no better than predicting none, and Fe, Co and Ni on silica came out about 1 J/m² too low. So the least change is supported only for a change of metal. A single contact angle, fitted to all pairs, does better, at 0.60. Pairs that reacted in the laboratory were left out, though some are allowed here, such as Ti on MgO. The angle was not scored, and the height and the barrier are unchecked. Three pairs that were found later, on Y₂O₃ and BaTiO₃, were missed by 0.4 to 0.6 J/m², and leave those figures nearly as they are. Only 16 of the listed crystals were compared, so the rest are unchecked, as are films of Sb, Bi and compounds.", "properties": {"work of adhesion": {"bar": "missed, with an error in a change of 0.73 J/m² where at most 0.45 was allowed, and 73% of signs right where 80% were needed", "least_change_taken_as_resolved": "0.8 J/m²"}}, "failed": {"a work of adhesion's change between two substrates": "an error in a change of 0.68 J/m², against a bar of 0.45 and 0.60 for predicting no change"}}, "work_of_adhesion_J_per_m2": 1.03, "work_to_part_J_per_m2": 1.03, "work_to_part_before_sides_relax_J_per_m2": 1.17, "work_to_part_by_PET_MAD_J_per_m2": 0.81, "given_back_as_sides_relax_J_per_m2": {"film": 0.03, "ceramic": 0.11}, "contact_angle_degrees": 119, "metal_surface_energy_J_per_m2": 2.02, "ceramic_surface_energy_mean_of_both_faces_J_per_m2": 1.67, "first_layer_above_highest_ceramic_atom_angstrom": 1.79, "first_layer_to_nearest_ceramic_atom": {"Cu–O": {"least_angstrom": 1.95, "mean_angstrom": 2.35, "film_atoms": 10, "film_atoms_near_the_least": 6, "near_means_within_angstrom": 0.35}, "Cu–Zr": {"least_angstrom": 2.93, "mean_angstrom": 3.15, "film_atoms": 10, "film_atoms_near_the_least": 6, "near_means_within_angstrom": 0.35}}, "in_the_top_angstrom_of_a_cell_of_the_bare_face": "1 O and 1 Zr", "area_angstrom2": 64.6, "film_principal_strains": [0.0092, 0.0092], "angle_as_laid_between_film_shortest_in_plane_bond_and_face_shortest_repeat_degrees": 8.1, "k_mesh": [3, 3, 1], "electron_barrier_with_HSE06_edges_eV": 1.12, "ceramic_HSE06_gap_on_its_mesh_eV": 5.71, "barrier_range_over_the_middle_atoms_eV": 0.25, "barrier_definition": "The bulk's HSE06 conduction edge, lined up on the electrostatic potential at the slab's middle atoms, less the slab's r²SCAN+rVV10 Fermi level. The range is the span of those atoms' line-ups. That span is between single sites of a thin, relaxed slab, and isn't the mean's error. In 173 test designs the innermost atoms alone moved the mean by at most about 0.25 eV.", "bulk_HSE06_and_r2SCAN_edges_seconds_on_16_CPUs": 43, "structure_relaxed_by_PET_MAD": {"cell_angstrom": [[3.593, 7.187, 0.0], [-7.187, 3.593, 0.0], [0.0, 0.0, 28.045]], "elements": ["O", "O", "O", "O", "O", "Zr", "Zr", "Zr", "Zr", "Zr", "O", "O", "O", "O", "O", "O", "O", "O", "O", "O", "Zr", "Zr", "Zr", "Zr", "Zr", "O", "O", "O", "O", "O", "O", "O", "O", "O", "O", "Zr", "Zr", "Zr", "Zr", "Zr", "O", "O", "O", "O", "O", "O", "O", "O", "O", "O", "Zr", "Zr", "Zr", "Zr", "Zr", "O", "O", "O", "O", "O", "Cu", "Cu", "Cu", "Cu", "Cu", "Cu", "Cu", "Cu", "Cu", "Cu", "Cu", "Cu", "Cu", "Cu", "Cu", "Cu", "Cu", "Cu", "Cu", "Cu", "Cu", "Cu", "Cu", "Cu", "Cu", "Cu", "Cu", "Cu", "Cu", "Cu", "Cu", "Cu", "Cu", "Cu", "Cu", "Cu", "Cu", "Cu", "Cu", "Cu"], "positions_angstrom": [[-1.832, 3.592, 5.5], [-1.832, 7.185, 5.5], [-5.426, 3.592, 5.5], [1.761, 3.592, 5.5], [1.761, 7.185, 5.5], [-3.631, 3.592, 6.444], [-3.631, 7.185, 6.444], [3.556, 7.185, 6.444], [-0.037, 3.592, 6.444], [-0.037, 7.185, 6.444], [-3.624, 5.389, 7.387], [-3.624, 8.982, 7.387], [-0.031, 1.795, 7.387], [-0.031, 5.389, 7.387], [-0.031, 8.982, 7.387], [-1.818, 3.592, 8.101], [-1.818, 7.186, 8.101], [-5.412, 3.592, 8.101], [1.775, 3.592, 8.101], [1.775, 7.186, 8.101], [-1.796, 5.389, 9.085], [-1.796, 8.983, 9.085], [-5.389, 5.389, 9.085], [1.798, 5.389, 9.085], [-1.796, 1.796, 9.085], [-3.594, 5.39, 10.118], [-3.594, 8.984, 10.118], [-0.0, 1.797, 10.118], [-0.0, 5.39, 10.118], [-3.594, 1.797, 10.118], [-1.808, 3.591, 10.748], [-1.81, 7.182, 10.785], [-5.397, 3.591, 10.749], [1.782, 3.595, 10.784], [1.794, 7.185, 10.749], [-3.593, 3.575, 11.705], [-3.596, 7.172, 11.726], [-3.582, 10.761, 11.704], [-0.015, 3.578, 11.719], [0.018, 7.171, 11.701], [-3.761, 5.373, 12.746], [-3.772, 8.97, 12.747], [-0.161, 1.777, 12.717], [-0.177, 5.381, 12.75], [-0.188, 8.964, 12.715], [-1.961, 3.575, 13.413], [-2.061, 7.178, 13.529], [-5.59, 3.58, 13.442], [1.613, 3.575, 13.508], [1.566, 7.168, 13.436], [-1.928, 5.359, 14.36], [-1.959, 8.992, 14.382], [-5.495, 5.358, 14.375], [1.658, 5.388, 14.372], [-1.927, 1.781, 14.318], [-3.699, 5.093, 15.339], [-3.769, 9.272, 15.346], [-0.144, 1.741, 15.282], [-0.148, 5.393, 15.379], [-0.133, 9.036, 15.272], [0.024, 6.643, 17.119], [-0.349, 4.137, 17.117], [-0.697, 1.604, 17.164], [2.562, 6.231, 17.151], [-2.482, 7.054, 17.293], [-2.887, 4.549, 17.15], [-3.223, 1.987, 17.166], [2.155, 3.728, 17.289], [-5.382, 4.846, 17.352], [-2.133, 9.531, 17.346], [1.466, 7.719, 18.896], [1.088, 5.242, 18.949], [0.684, 2.73, 18.976], [0.341, 0.19, 18.998], [-1.011, 8.054, 18.975], [-1.413, 5.54, 18.948], [-1.793, 3.063, 18.895], [-3.593, 8.447, 19.016], [-3.92, 5.929, 19.016], [-4.261, 3.403, 18.996], [0.015, 6.651, 20.765], [-0.344, 4.135, 20.765], [-0.704, 1.62, 20.765], [2.531, 6.291, 20.765], [-2.5, 7.01, 20.765], [-2.86, 4.494, 20.765], [-3.219, 1.979, 20.765], [2.171, 3.776, 20.765], [-5.375, 4.854, 20.765], [-2.141, 9.525, 20.765], [1.453, 7.729, 22.545], [1.093, 5.213, 22.545], [0.734, 2.698, 22.545], [0.375, 0.182, 22.545], [-1.063, 8.088, 22.545], [-1.422, 5.573, 22.545], [-1.782, 3.057, 22.545], [-3.578, 8.447, 22.545], [-3.938, 5.932, 22.545], [-4.297, 3.416, 22.545]]}, "structure_relaxed_by_DFT": {"cell_angstrom": [[3.593, 7.187, 0.0], [-7.187, 3.593, 0.0], [0.0, 0.0, 28.045]], "elements": ["O", "O", "O", "O", "O", "Zr", "Zr", "Zr", "Zr", "Zr", "O", "O", "O", "O", "O", "O", "O", "O", "O", "O", "Zr", "Zr", "Zr", "Zr", "Zr", "O", "O", "O", "O", "O", "O", "O", "O", "O", "O", "Zr", "Zr", "Zr", "Zr", "Zr", "O", "O", "O", "O", "O", "O", "O", "O", "O", "O", "Zr", "Zr", "Zr", "Zr", "Zr", "O", "O", "O", "O", "O", "Cu", "Cu", "Cu", "Cu", "Cu", "Cu", "Cu", "Cu", "Cu", "Cu", "Cu", "Cu", "Cu", "Cu", "Cu", "Cu", "Cu", "Cu", "Cu", "Cu", "Cu", "Cu", "Cu", "Cu", "Cu", "Cu", "Cu", "Cu", "Cu", "Cu", "Cu", "Cu", "Cu", "Cu", "Cu", "Cu", "Cu", "Cu", "Cu", "Cu"], "positions_angstrom": [[-1.832, 3.592, 5.5], [-1.832, 7.185, 5.5], [-5.426, 3.592, 5.5], [1.761, 3.592, 5.5], [1.761, 7.185, 5.5], [-3.631, 3.592, 6.444], [-3.631, 7.185, 6.444], [3.556, 7.185, 6.444], [-0.037, 3.592, 6.444], [-0.037, 7.185, 6.444], [-3.624, 5.389, 7.387], [-3.624, 8.982, 7.387], [-0.031, 1.795, 7.387], [-0.031, 5.389, 7.387], [-0.031, 8.982, 7.387], [-1.818, 3.592, 8.101], [-1.818, 7.186, 8.101], [-5.412, 3.592, 8.101], [1.775, 3.592, 8.101], [1.775, 7.186, 8.101], [-1.796, 5.389, 9.085], [-1.796, 8.983, 9.085], [-5.389, 5.389, 9.085], [1.798, 5.389, 9.085], [-1.796, 1.796, 9.085], [-3.594, 5.39, 10.118], [-3.594, 8.984, 10.118], [0.0, 1.797, 10.118], [0.0, 5.39, 10.118], [-3.594, 1.797, 10.118], [-1.805, 3.597, 10.714], [-1.802, 7.186, 10.743], [-5.395, 3.593, 10.716], [1.788, 3.598, 10.745], [1.799, 7.184, 10.717], [-3.601, 3.6, 11.724], [-3.595, 7.191, 11.733], [-3.582, 10.776, 11.727], [-0.022, 3.599, 11.728], [0.021, 7.186, 11.719], [-3.637, 5.397, 12.718], [-3.662, 8.982, 12.728], [-0.052, 1.795, 12.692], [-0.059, 5.394, 12.729], [-0.05, 8.984, 12.68], [-1.824, 3.599, 13.371], [-1.91, 7.202, 13.459], [-5.455, 3.594, 13.384], [1.756, 3.585, 13.46], [1.693, 7.178, 13.384], [-1.868, 5.39, 14.35], [-1.899, 9.004, 14.377], [-5.435, 5.375, 14.376], [1.73, 5.392, 14.368], [-1.86, 1.796, 14.29], [-3.625, 5.062, 15.274], [-3.7, 9.33, 15.303], [-0.081, 1.719, 15.234], [-0.078, 5.388, 15.342], [-0.057, 9.044, 15.207], [0.026, 6.66, 17.029], [-0.323, 4.119, 17.036], [-0.69, 1.61, 17.104], [2.559, 6.256, 17.094], [-2.464, 7.058, 17.181], [-2.86, 4.523, 17.082], [-3.214, 1.985, 17.103], [2.172, 3.718, 17.19], [-5.375, 4.843, 17.272], [-2.116, 9.532, 17.252], [1.47, 7.714, 18.812], [1.098, 5.235, 18.851], [0.712, 2.727, 18.892], [0.363, 0.18, 18.911], [-1.019, 8.053, 18.883], [-1.401, 5.546, 18.85], [-1.774, 3.071, 18.809], [-3.583, 8.441, 18.915], [-3.904, 5.931, 18.914], [-4.264, 3.408, 18.904], [0.025, 6.648, 20.655], [-0.334, 4.132, 20.655], [-0.694, 1.617, 20.655], [2.541, 6.288, 20.655], [-2.49, 7.007, 20.655], [-2.85, 4.492, 20.655], [-3.209, 1.976, 20.655], [2.181, 3.773, 20.655], [-5.365, 4.851, 20.655], [-2.131, 9.522, 20.655], [1.463, 7.726, 22.436], [1.103, 5.21, 22.436], [0.744, 2.695, 22.436], [0.385, 0.179, 22.436], [-1.053, 8.085, 22.436], [-1.412, 5.57, 22.436], [-1.772, 3.054, 22.436], [-3.568, 8.444, 22.436], [-3.928, 5.929, 22.436], [-4.287, 3.414, 22.436]]}, "run_times": ["search of a film's placings with PET-MAD (100 atoms): 78 s on 16 vCPUs (AMD EPYC).", "r²SCAN+rVV10 relaxation of a slab, 5 runs (40 to 100 atoms): 19 to 418 s each on 16 vCPUs (AMD EPYC).", "r²SCAN+rVV10 levels of a slab (100 atoms): 79 s on 16 vCPUs (AMD EPYC)."]}